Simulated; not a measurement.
{"formula": "Rb2SnIBr5", "space_group": "I4mm", "property": "band gap under pressure", "method": {"name": "r²SCAN+rVV10, from cells of slightly less and more volume with the shape and atoms relaxed, at 0 K", "program": "dft", "known_error": "In our tests of r²SCAN on nine mostly stiff crystals without moments, the gap's dE/d ln V was on average 1.0 eV from the measured one and its dE/dP 7 meV per GPa, though a soft crystal's error per GPa can be many times that."}, "notes": ["The slopes leave out spin–orbit coupling, which can change them.", "The remaining notes are on the crystal's structure and ground state.", "The gap of a halide in r²SCAN+rVV10 is typically 25 to 35% too narrow, by our tests.", "With spin–orbit coupling a gap in r²SCAN+rVV10 is usually too narrow, so it needn't be nearer the real one than the gap without."], "caution": "Some of these results are doubtful; see the notes after them.", "structure": {"cell": {"a": 7.591, "c": 10.867}, "sites": [["Rb", "4b", 0, 0.5, 0], ["Sn", "2a", 0, 0, 0.2489], ["I", "2a", 0, 0, 0.5088], ["Br", "2a", 0, 0, 0.0078], ["Br", "8c", 0.2442, 0.2442, 0.2501]], "relaxed_in": "r²SCAN+rVV10", "starting_structure": "a calculated one from the Alexandria database"}, "values": {"gap_slope_with_pressure_meV_per_GPa": -158, "gap_slope_with_log_volume_eV": 2.52, "least_direct_gap_slope_with_log_volume_eV": 2.52, "hydrostatic_bulk_modulus_GPa": 15.9}, "ground_state": {"method": "r²SCAN+rVV10", "program": "dft", "energy_above_hull_meV_per_atom": 10, "band_gap_eV": 1.11, "band_gap_with_spin_orbit_eV": 0.94, "magnetic_order": "none"}, "notes_on_the_results": {"notes": ["With 2% less and more volume (steps of 0.02 in ln V), and the shape and atoms relaxed, the pressure changes by +0.34 and −0.30 GPa, which is a bulk modulus of 15.9 GPa. Each 1% of volume changes a by 0.36% and c by 0.28%.", "The r²SCAN+rVV10 gap changes by −51 meV when squeezed and by +50 meV when stretched, so dE/d ln V is 2.52 eV and dE/dP is −158.3 meV per GPa.", "The gap stays direct, so the least direct gap has nearly the same slope.", "Its elastic constants didn't settle whether the structure is mechanically stable, and these results are for it with its symmetry kept."]}, "run_times": {"this_property": ["r²SCAN+rVV10 relaxation in a fixed cell, 5 runs (9 atoms, 5×5×5 k-mesh): from 5 s (3 steps) to 16 s (4 steps) on 16 vCPUs, summing to 45 s.", "r²SCAN+rVV10 single point with band energies, 3 runs (9 atoms, 3×3×3 k-mesh, bands at 32 k-points): 7 s each on 4 vCPUs (AMD EPYC), summing to 21 s.", "Together these used 13 vCPU-minutes."]}}